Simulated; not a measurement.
{"material": "amorphous Al₇₆Si₁₉Zr₅ oxide", "family": "silicate glasses and oxynitrides", "design": {"base": "Al", "second": "Si", "second_percent": 19, "third": "Zr", "third_percent": 5, "fourth": null, "fourth_percent": 0, "nitrogen": 0}, "nominal_atomic_percent": {"Al": 29.01, "O": 61.83, "Si": 7.25, "Zr": 1.91}, "method": "One cell of this glass, which learned potentials quenched from the melt and DFT then relaxed. One cell's values scatter about the glass's. Springs kept the hot anions from pairing. So fast a quench leaves more disorder than a real glass has, and the composition may really crystallise or unmix. VASP then calculated the cells in r²SCAN+rVV10 at one k-point, without spin. A cell counts as relaxed if no force is over 0.15 eV/Å. A learned potential proposes how the ions follow a strain or a field, and directions in which it slides are pinned. That can leave one cell's modulus a fifth too high. The moduli are Voigt's averages, an upper bound. Neighbours are counted within 1.32 times the cation's usual distance to its three nearest anions, and their means are over the cations. The mean bond length averages each kind of bond's median. The formation energy is from the elements' crystals and molecules, whose runs had their own cutoff and k-meshes, with no correction. The electrons' responses are plain r²SCAN's. The spectrum is of independent electrons on a finer mesh, with the empty bands raised by HSE06's shift. Tauc's line is fitted where α is 30,000 to 200,000 per cm, and no gap is given where it ends well below the cells' lowest transitions. The index is at 633 nm, from ε∞ in a finite field, with that spectrum's dispersion.", "check_against_measurements": {"summary": "Against measurements on dense films and bulk glasses of oxides and oxynitrides, this method's mean error, and its root-mean-square error in a change, were: density 1% low and 5% (45 cases); Young's modulus 18% low and 21% (29 cases); index 1% high and 3% (34 cases); dielectric constant κ 3% low and 37% (76 cases); Tauc gap 13% low and 23% (31 cases, and 1 with no value). Over amorphous materials of all sorts, they were 1% high and 2% for 50 bond lengths, and 1% high and 13% for 53 coordination numbers. No formation energy or thermal conductivity was compared.", "properties": {"density": {"bar": "met", "least_change_taken_as_resolved": "12%"}, "Young's modulus": {"bar": "missed, with an error in a change of 21% (23% among films), against a bar of 11% and 64% for predicting no change", "least_change_taken_as_resolved": "26%"}, "refractive index": {"bar": "missed, with an error in a change of 4.1% among films, against a bar of 3.5% and 19% for predicting no change", "least_change_taken_as_resolved": "7%"}, "dielectric constant κ": {"bar": "missed, with an error in a change of 37% (45% among films), against a bar of 15% and 90% for predicting no change", "least_change_taken_as_resolved": "45%"}, "Tauc gap": {"bar": "missed, with an error in a change of 23%, against a bar of 9% and 39% for predicting no change", "least_change_taken_as_resolved": "26%"}, "mean bond length": {"bar": "missed, with an error in a change of 2.7% among films, against a bar of 2% and 22% for predicting no change", "least_change_taken_as_resolved": "4%"}, "mean coordination number": {"bar": "missed, with an error in a change of 13% (15% among films), against a bar of 10% and 69% for predicting no change", "least_change_taken_as_resolved": "17%"}}}, "atoms_in_the_cell": {"Al": 28, "O": 60, "Si": 7, "Zr": 2}, "density_g_per_cm3": 3.313, "youngs_modulus_gpa": 157.086, "mean_coordination": 4.622, "mean_bond_length_angstrom": 1.816, "formation_energy_ev_per_atom": -3.18, "static_dielectric_constant": 8.496, "refractive_index": 1.699, "tauc_gap_ev": 5.063, "bulk_modulus_gpa": 107.544, "shear_modulus_gpa": 62.506, "electronic_dielectric_constant": 2.84, "hse06_gap_between_levels_at_gamma_ev": 5.032, "failures": [], "structure_from_the_learned_potential": {"cubic_cell_side_angstrom": 10.196, "positions_angstrom": {"Al": [[0.103, 6.636, 6.257], [6.374, 3.956, 2.019], [3.47, 3.868, 3.087], [10.065, 6.758, 0.357], [5.607, 9.312, 10.086], [8.999, 4.495, 1.293], [8.514, 4.928, 4.407], [4.833, 1.595, 2.11], [1.208, 5.621, 3.306], [6.361, 3.804, 7.958], [9.38, 9.354, 4.542], [0.012, 0.674, 6.939], [5.498, 1.966, 6.099], [2.711, 0.034, 0.546], [4.918, 7.884, 7.842], [2.122, 7.521, 8.625], [7.332, 6.803, 0.169], [10.144, 2.142, 4.467], [2.962, 1.035, 4.613], [1.789, 4.667, 0.381], [5.121, 6.765, 1.764], [2.217, 8.14, 5.414], [5.353, 5.864, 4.551], [1.335, 8.496, 2.506], [2.26, 2.198, 7.006], [3.145, 10.049, 7.956], [4.234, 8.889, 3.017], [4.238, 2.427, 9.733]], "O": [[8.783, 8.031, 9.62], [2.571, 3.91, 6.938], [0.225, 2.413, 7.418], [1.89, 6.417, 6.173], [8.686, 5.655, 10.167], [0.405, 8.284, 1.041], [0.072, 9.544, 3.061], [3.139, 1.622, 8.567], [8.106, 3.287, 7.981], [9.499, 1.111, 0.482], [3.225, 4.085, 9.578], [1.928, 7.245, 3.571], [6.61, 0.978, 5.279], [6.382, 5.671, 1.266], [7.144, 5.963, 5.076], [8.48, 7.395, 6.984], [3.712, 6.632, 8.505], [1.579, 2.021, 5.09], [9.994, 5.834, 4.565], [9.501, 0.736, 5.337], [5.301, 0.112, 3.159], [1.693, 0.396, 7.041], [1.377, 6.198, 9.749], [7.671, 3.251, 0.721], [5.034, 8.48, 1.353], [6.369, 2.232, 2.893], [3.568, 2.084, 3.289], [0.49, 7.728, 7.901], [3.104, 9.452, 4.48], [8.025, 4.419, 2.843], [9.066, 9.972, 7.906], [5.945, 3.568, 6.326], [1.837, 1.48, 0.947], [5.105, 4.582, 3.34], [4.851, 3.136, 1.167], [3.892, 6.059, 0.774], [9.846, 5.139, 7.157], [7.733, 7.819, 1.621], [3.869, 1.45, 6.09], [0.057, 5.726, 1.89], [8.029, 0.215, 3.101], [3.119, 8.443, 7.028], [5.639, 5.016, 8.922], [5.863, 2.307, 8.832], [4.841, 9.589, 8.466], [10.182, 2.41, 2.755], [0.4, 8.379, 5.489], [2.389, 9.162, 9.396], [4.874, 7.236, 3.493], [7.901, 8.47, 4.733], [2.424, 4.63, 4.393], [5.886, 7.781, 6.401], [0.275, 3.558, 0.451], [4.377, 0.755, 0.551], [9.094, 3.419, 5.348], [2.217, 4.516, 2.07], [7.075, 0.115, 0.216], [2.773, 9.33, 2.028], [4.3, 5.683, 5.872], [6.143, 7.687, 9.32]], "Si": [[6.698, 0.838, 3.691], [4.208, 5.437, 9.526], [0.405, 2.092, 1.225], [2.824, 5.092, 5.927], [7.314, 7.493, 5.81], [9.41, 3.641, 7.016], [9.22, 8.376, 8.127]], "Zr": [[8.782, 9.385, 1.441], [7.811, 1.815, 9.647]]}}, "structure_relaxed_by_dft": {"cubic_cell_side_angstrom": 10.164, "positions_angstrom": {"Al": [[0.071, 6.653, 6.231], [6.374, 3.923, 1.979], [3.406, 3.853, 3.166], [10.045, 6.761, 0.347], [5.554, 9.292, 10.067], [8.985, 4.486, 1.258], [8.481, 4.904, 4.377], [4.864, 1.583, 2.078], [1.182, 5.62, 3.306], [6.375, 3.849, 7.81], [9.305, 9.368, 4.514], [10.161, 0.669, 6.923], [5.521, 1.893, 6.408], [2.706, 0.016, 0.544], [4.896, 7.863, 7.82], [2.118, 7.483, 8.559], [7.305, 6.803, 0.183], [10.138, 2.133, 4.439], [3.025, 1.045, 4.608], [1.818, 4.67, 0.392], [5.079, 6.704, 1.783], [2.194, 8.14, 5.402], [5.334, 5.789, 4.548], [1.337, 8.493, 2.516], [2.245, 2.175, 6.98], [3.124, 10.01, 7.923], [4.244, 8.852, 3.029], [4.258, 2.384, 9.625]], "O": [[8.729, 8.042, 9.615], [2.529, 3.897, 6.957], [0.237, 2.41, 7.395], [1.86, 6.422, 6.195], [8.663, 5.665, 10.123], [0.403, 8.283, 1.052], [0.081, 9.553, 3.063], [3.079, 1.591, 8.563], [8.089, 3.289, 7.928], [9.477, 1.109, 0.444], [3.234, 4.041, 9.555], [1.917, 7.236, 3.584], [6.542, 0.94, 5.379], [6.355, 5.645, 1.241], [7.116, 5.922, 5.068], [8.43, 7.39, 6.971], [3.714, 6.588, 8.463], [1.607, 2.005, 5.06], [9.94, 5.844, 4.544], [9.456, 0.764, 5.332], [5.295, 0.121, 3.171], [1.667, 0.372, 7.022], [1.378, 6.181, 9.698], [7.68, 3.229, 0.652], [5.025, 8.422, 1.366], [6.363, 2.243, 2.927], [3.578, 2.085, 3.246], [0.465, 7.741, 7.893], [3.118, 9.426, 4.488], [8.007, 4.407, 2.801], [8.99, 9.981, 7.904], [5.961, 3.55, 6.184], [1.84, 1.457, 0.955], [5.048, 4.567, 3.275], [4.995, 3.04, 1.019], [3.86, 6.015, 0.764], [9.803, 5.153, 7.132], [7.724, 7.796, 1.655], [3.861, 1.451, 6.128], [0.071, 5.719, 1.87], [7.997, 0.228, 3.173], [3.103, 8.405, 7.011], [5.642, 4.951, 8.88], [5.788, 2.209, 8.45], [4.83, 9.57, 8.421], [10.132, 2.407, 2.729], [0.37, 8.386, 5.476], [2.401, 9.104, 9.37], [4.865, 7.19, 3.512], [7.874, 8.413, 4.698], [2.359, 4.626, 4.425], [5.849, 7.756, 6.375], [0.3, 3.557, 0.433], [4.384, 0.709, 0.526], [9.098, 3.42, 5.312], [2.208, 4.49, 2.088], [7.03, 0.14, 0.21], [2.783, 9.304, 2.04], [4.271, 5.649, 5.867], [6.113, 7.662, 9.291]], "Si": [[6.659, 0.867, 3.784], [4.214, 5.395, 9.485], [0.416, 2.091, 1.205], [2.785, 5.088, 5.955], [7.272, 7.459, 5.782], [9.401, 3.645, 6.98], [9.159, 8.375, 8.119]], "Zr": [[8.74, 9.378, 1.47], [7.824, 1.774, 9.562]]}}, "run_times": ["melt and quench on the learned potential PET-MAD-S 1.6 (with VASP's single points, to correct its pressure), 6 runs (97 to 102 atoms): 4,416 to 7,203 s each on 4 vCPUs (AMD EPYC, Intel Xeon).", "r²SCAN+rVV10 relaxation in VASP, 6 runs (97 to 102 atoms): 290 to 668 s each on 16 vCPUs (AMD EPYC).", "r²SCAN response to a field in VASP, 4 runs (97 to 102 atoms): 441 to 1,284 s each on 16 vCPUs (AMD EPYC, Intel Xeon).", "r²SCAN+rVV10 force constants in VASP, 4 runs (97 to 102 atoms): 243 to 877 s each on 16 vCPUs (AMD EPYC, Intel Xeon).", "r²SCAN+rVV10 elastic constants in VASP, 6 runs (97 to 102 atoms): 674 to 916 s each on 16 vCPUs (AMD EPYC, Intel Xeon).", "HSE06 levels in VASP, 4 runs (97 to 102 atoms): 68 to 135 s each on 16 vCPUs (AMD EPYC, Intel Xeon).", "r²SCAN optical spectrum in VASP, 4 runs (97 to 102 atoms): 225 to 806 s each on 16 vCPUs (AMD EPYC, Intel Xeon)."]}